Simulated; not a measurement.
{"formula": "Ra2CdNpO6", "space_group": "Fm-3m", "property": "effective masses", "method": {"name": "r²SCAN without spin–orbit coupling or phonons, as the bare bands' conductivity masses, averaged over each edge's carriers at 300 K", "program": "The DFT code and BoltzTraP2 26.3.1"}, "notes": ["The distance to the next band is the least at one k-point, among the states within 0.1 eV of the edge.", "The masses are averaged over magnetic domains.", "The moments are held in their order, which a real crystal may have lost at 300 K. Another order, even of nearly the same energy, can halve or double a heavy mass.", "Values are capped at 50 mₑ. A heavier mass is only rough, and the interpolation's noise can make it far too light.", "In reality an actinide's 5f bands are much changed by spin–orbit coupling and by correlation, which are left out, so the figures for any edge that is made of them are only a rough guide.", "The remaining notes are on the crystal's structure and ground state.", "Nearly all the compounds of Ra from which the hull is built are copies of like elements' compounds, so a missing competing phase is likelier than usual.", "A partly filled 5f shell has several states in r²SCAN, and a calculation can end in one that is up to 0.1 eV per atom above the lowest, with another gap and another ranking of the magnetic orders.", "The ground state's moments on neptunium are the spins alone, without the orbital moments that spin–orbit coupling brings. The real moments on neptunium, and their order, may be quite different, or they may vanish.", "r²SCAN puts the filled 5f levels of neptunium too high and the empty ones too low, so the real gap may be much wider than r²SCAN's, as it was by 1.5 to 2 eV in our tests of three dioxides.", "With spin–orbit coupling a gap in r²SCAN is usually too narrow, so it needn't be nearer the real one than the gap without.", "r²SCAN can choose the wrong magnetic order, or give one to a crystal that really has none."], "caution": "Some of these results are doubtful; see the notes after them.", "values": {"electron_mass_mₑ": 31, "electron_density_of_states_mass_mₑ": 18, "effective_density_of_conduction_states_at_300_K_per_cm3": 2e+21, "distance_to_the_next_conduction_band_of_its_spin_eV": 0.0, "hole_mass_mₑ": "over 50", "hole_density_of_states_mass_mₑ": 31, "effective_density_of_valence_states_at_300_K_per_cm3": 4.3e+21, "distance_to_the_next_valence_band_of_its_spin_eV": 0.26}, "structure": {"cell": {"a": 8.695}, "sites": [["Ra", "8c", 0.25, 0.25, 0.25], ["Cd", "4a", 0, 0, 0], ["Np", "4b", 0.5, 0.5, 0.5], ["O", "24e", 0.2627, 0, 0]], "relaxed_in": "r²SCAN", "starting_structure": "a guess, made by putting other elements into another crystal's structure, with its cell estimated from like compounds, by learned potentials and a fit to DFT's volumes"}, "ground_state": {"method": "r²SCAN", "program": "dft", "energy_above_hull_meV_per_atom": 0, "magnetic_order": "antiferromagnetic"}, "notes_on_the_results": {"notes": ["Holes: 830 mₑ in all directions. Their density-of-states mass, with all bands and valleys, is 30.7 mₑ. At the edge's own wavevector, the next band of its spin lies 0.75 eV lower. Among the states within 0.1 eV of the edge, that vertical distance falls to about 0.26 eV.", "The magnetic cell is twice as large as the crystal's primitive cell. That folds the bands, so the next band can be the same one, brought from another wavevector."], "on_the_method": {"known_error": "We have no test on magnets or on bands as narrow as its electrons' and holes', whose masses depend strongly on the functional, and whose real carriers often hop as small polarons."}}, "run_times": {"this_property": ["r²SCAN single point with band energies, 5 runs (20 atoms, 108 k-points, spin-polarised): from 15 s (bands at 24 k-points) to 2.6 min (bands at 320 k-points) on 16 vCPUs, summing to 6.3 min.", "BoltzTraP2, band interpolation and Boltzmann transport (20 atoms, 28 bands, 241 irreducible k-points): 8 s on 4 vCPUs (AMD EPYC).", "Together these used 1.7 vCPU-hours."]}}